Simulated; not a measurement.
{"formula": "Y2Ni4AuGe3", "space_group": "P-4m2", "property": "relaxed structure and formation energy", "method": {"name": "r²SCAN", "program": "dft", "known_error": "On alloys and other crystals with few anions or none in our tests, it missed measured formation enthalpies by 0.05 eV per atom and volumes by 1.5% on average. Its competing phases and elements may have used any of our builds. Put on one zero, their energies agreed within 0.13 meV per atom in nine of ten, but about one magnetic run in fifty ended in another state."}, "notes": ["A learned potential took the relaxation's first steps, and DFT finished it. No distortion of lower symmetry was looked for, except any that an order of spins or orbitals brings, so the crystal may be unstable against one.", "The values with spin–orbit coupling rest on a further run, with no atom moved. All the others leave it out.", "The hull is built from a list of measured and predicted phases of these elements, in the same method. Most of those were relaxed by a learned potential and then loosely by DFT, which in a few left the potential's cell as it was.", "In our tests the cohesive energies of 22 transition metals missed by 0.4 eV per atom on average, and a compound carries its elements' errors in proportion.", "The states at the Fermi level are averaged over about 0.1 eV.", "A label such as Ni1 counts that element's sites, in the structure's order.", "The formation energy is relative to hcp Y (ferromagnetic in r²SCAN, unlike the real metal; the moments lower that metal by about 40 meV per Y atom), ferromagnetic fcc Ni, fcc Au and diamond Ge.", "Our list of phases has no other structure of this formula, so none was compared."], "values": {"formation_energy_eV_per_atom": -0.611, "energy_above_hull_meV_per_atom": 79, "cohesive_energy_eV_per_atom": 4.8, "band_gap_eV": 0.0, "states_at_fermi_level_per_eV_per_atom": 0.65, "unenhanced_sommerfeld_coefficient_mJ_per_K2_per_mol_of_atoms": 1.54, "density_g_per_cm3": 8.47, "volume_Å3_per_atom": 16.23, "magnetic_order": "none", "formation_energy_with_spin_orbit_eV_per_atom": -0.618, "band_gap_with_spin_orbit_eV": 0.0, "states_at_fermi_level_with_spin_orbit_per_eV_per_atom": 0.65, "dimensions_of_bonding": 3, "is_polar": false, "nearest_neighbours_Å": {"Ni–Ge": 2.28, "Ni–Au": 2.47, "Y–Ni": 3.07}, "neighbours": {"Y": "8 Ni (4 at 3.07 and 4 at 3.16 Å), 6 Ge (4 at 3.12 and 2 at 3.22 Å) and 2 Au at 3.22 Å [1 more Ge at 3.63 Å]", "Ni1 and Ni2": "4 Ge at 2.37 Å, 4 Ni at 2.87 Å and 4 Y at 3.16 Å", "Ni3": "3 Ge (1 at 2.28 and 2 at 2.47 Å), 2 Au at 2.47 Å and 4 Y at 3.07 Å", "Au": "4 Ni at 2.47 Å, 4 Ge at 2.87 Å and 4 Y at 3.22 Å [distorted cuboctahedron]", "Ge1": "4 Ni at 2.47 Å, 4 Au at 2.87 Å and 4 Y at 3.22 Å [distorted cuboctahedron]", "Ge2": "5 Ni (1 at 2.28 and 4 at 2.37 Å) and 4 Y at 3.12 Å [1 more Y at 3.63 Å]"}, "shortest_distances_of_other_pairs_Å": {"Ge–Ge": 3.77}, "lowest_mixture_of_other_formulas": [{"formula": "YNi3Ge2", "space_group": "C2/m", "share_of_atoms": 0.6, "formation_energy_eV_per_atom": -0.621, "structure_is_from": "Alexandria"}, {"formula": "YNi2Ge2", "space_group": "I4/mmm", "share_of_atoms": 0.25, "formation_energy_eV_per_atom": -0.717, "structure_is_from": "the Materials Project"}, {"formula": "YAu2", "space_group": "I4/mmm", "share_of_atoms": 0.15, "formation_energy_eV_per_atom": -0.919, "structure_is_from": "the Materials Project"}], "energy_above_that_mixture_meV_per_atom": 79}, "structure": {"cell": {"a": 4.065, "c": 9.823}, "sites": [["Y", "2g", 0, 0.5, 0.2461], ["Ni", "1a", 0, 0, 0], ["Ni", "1b", 0.5, 0.5, 0], ["Ni", "2g", 0, 0.5, 0.6438], ["Au", "1c", 0.5, 0.5, 0.5], ["Ge", "1d", 0, 0, 0.5], ["Ge", "2g", 0, 0.5, 0.8761]], "relaxed_in": "r²SCAN", "before_relaxation": {"source": "a calculated one from the Alexandria database", "space_group": "P-4m2", "cell": {"a": 4.071, "c": 10.054}, "sites": [["Y", "2g", 0, 0.5, 0.2462], ["Ni", "1a", 0, 0, 0], ["Ni", "1b", 0.5, 0.5, 0], ["Ni", "2g", 0, 0.5, 0.6475], ["Au", "1c", 0.5, 0.5, 0.5], ["Ge", "1d", 0, 0, 0.5], ["Ge", "2g", 0, 0.5, 0.8764]]}}, "notes_on_the_results": {"notes": ["No lower state came from starting with parallel or opposed spins."]}, "run_times": {"relaxation_and_ground_state": ["The learned potential PET-OMat, first guess at the structure, which DFT may not use (10 atoms): 11 s on 4 vCPUs (AMD EPYC).", "r²SCAN single point, 10 runs: from 14 s (10 atoms, 196 k-points, light settings) to 2.4 min (20 atoms, 98 k-points, spin-polarised, light settings) on 4 vCPUs (Intel Xeon), summing to 7.7 min.", "r²SCAN single point, 2 runs (20 atoms, spin-polarised, light settings): 48 s (108 k-points) and 78 s (128 k-points) on 16 vCPUs (Intel Xeon).", "r²SCAN relaxation, 2 runs (10 atoms, 5 steps): 10 s (256 k-points) and 23 s (576 k-points) on 16 vCPUs.", "r²SCAN single point with band energies (10 atoms, 294 k-points, bands at 148 k-points): 11 s on 16 vCPUs (AMD EPYC).", "r²SCAN single point with density of states (10 atoms, 147 k-points, 1,176-point k-mesh for the density of states): 32 s on 4 vCPUs (Intel Xeon).", "r²SCAN+SOC single point with density of states (10 atoms, 147 k-points, 1,176-point k-mesh for the density of states): 44 s on 16 vCPUs (Intel Xeon).", "Together these used 91 vCPU-minutes."]}}